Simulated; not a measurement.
{"formula": "Sr2PdAu7", "space_group": "P-4m2", "property": "electric field gradients and quadrupole couplings", "method": {"name": "r²SCAN", "program": "our DFT code", "known_error": "These runs use's own PAW data, which differ from the ground state's."}, "notes": ["The gradients are for atoms at rest. Vzz is the tensor's principal value of largest size. A coupling is the size of eQVzz/h, for the isotope's tabulated quadrupole moment Q (Stone, IAEA, INDC(NDS)-0833, 2021). A site's number counts its element's sites in the structure's order.", "Spin–orbit coupling is left out, which can move the gradients at and beside Au. In our tests it moved some heavy elements' by next to nothing, and Bi's in Bi₂Se₃ by over half."], "caution": "Some of these results are doubtful; see the notes after them.", "values": {"sites": {"Sr": {"Vzz_1e21_V_per_m2": 4.01, "asymmetry": 0.13, "isotope": "87Sr", "quadrupole_coupling_size_MHz": 29.6, "highest_NQR_line_MHz": 4.92}, "Pd": {"Vzz_1e21_V_per_m2": 5.27, "asymmetry": 0.0, "isotope": "105Pd", "quadrupole_coupling_size_MHz": 84.1, "highest_NQR_line_MHz": 25.2}, "Au1": {"Vzz_1e21_V_per_m2": 17.2, "asymmetry": 0.0, "Vzz_axis": "along c", "isotope": "197Au", "quadrupole_coupling_size_MHz": 227, "highest_NQR_line_MHz": 114}, "Au2": {"Vzz_1e21_V_per_m2": 12.4, "asymmetry": 0.0, "Vzz_axis": "along c", "isotope": "197Au", "quadrupole_coupling_size_MHz": 164, "highest_NQR_line_MHz": 82.1}, "Au3": {"Vzz_1e21_V_per_m2": 11.9, "asymmetry": 0.0, "Vzz_axis": "along c", "isotope": "197Au", "quadrupole_coupling_size_MHz": 157, "highest_NQR_line_MHz": 78.5}, "Au4": {"Vzz_1e21_V_per_m2": -32.5, "asymmetry": 0.04, "Vzz_axis": "along c (towards a neighbouring Au)", "isotope": "197Au", "quadrupole_coupling_size_MHz": 429, "highest_NQR_line_MHz": 215}, "Au5": {"Vzz_1e21_V_per_m2": -32.7, "asymmetry": 0.05, "Vzz_axis": "along c (towards a neighbouring Au)", "isotope": "197Au", "quadrupole_coupling_size_MHz": 433, "highest_NQR_line_MHz": 216}}}, "structure": {"cell": {"a": 4.148, "c": 12.796}, "sites": [["Sr", "2g", 0, 0.5, 0.2412], ["Pd", "1a", 0, 0, 0], ["Au", "1b", 0.5, 0.5, 0], ["Au", "1c", 0.5, 0.5, 0.5], ["Au", "1d", 0, 0, 0.5], ["Au", "2g", 0, 0.5, 0.6489], ["Au", "2g", 0, 0.5, 0.857]], "relaxed_in": "r²SCAN", "starting_structure": "a calculated one from the Alexandria database"}, "ground_state": {"method": "r²SCAN", "program": "our DFT code", "energy_above_hull_meV_per_atom": 65, "magnetic_order": "none"}, "notes_on_the_results": {"notes": ["By Löwdin's projections in our DFT code, Au1's d orbitals hold 9.74 electrons, and dxy + dx²−y² − (dxz + dyz)/2 − dz² is +0.01, with z along the axis of Vzz; Au4's d orbitals hold 9.73 electrons, and dxy + dx²−y² − (dxz + dyz)/2 − dz² is +0.03, with z along the axis of Vzz; Au5's d orbitals hold 9.71 electrons, and dxy + dx²−y² − (dxz + dyz)/2 − dz² is +0.03, with z along the axis of Vzz. These counts move charge from anions to cations, so they compare only between sites with like neighbours, and to about 0.03 electron. A positive imbalance makes Vzz more positive, but uneven p orbitals, which aren't counted, often outweigh it.", "The gradient at Pd is what is left of large parts that cancel. In our repeats of gradients over 0.3 × 10²¹ V/m² that passed our other checks, our DFT code's and VASP's sizes differed by over a quarter at 3 of 36 sites of Pd.", "The gradient at Au1, Au2, Au3, Au4 and Au5 is less sure than the known error says. Those of linear gold(I) were 11 to 38% too small, and those of square-planar gold(III) up to 1.9 mm/s off, most of all where the measured one is near zero.", "At Sr and Pd, a coarser mesh of k-points may change the gradient by up to a quarter, or by 0.04 × 10²¹ V/m² where it is small."]}, "run_times": {"this_property": ["Our DFT code, r²SCAN single point with electric field gradients (10 atoms, 1,800 k-points): 87 s on 4 vCPUs (Intel Xeon).", "Our DFT code, r²SCAN single point with electric field gradients on a coarser k-mesh as a check (10 atoms, 864 k-points): 72 s on 4 vCPUs (Intel Xeon).", "Our DFT code, r²SCAN single point (10 atoms, 392 k-points): 73 s on 4 vCPUs (Intel Xeon).", "Together these used 15 vCPU-minutes."]}}